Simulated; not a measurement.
{"formula": "Al2SiO5", "space_group": "P-1", "property": "electronic permittivity and Born charges", "method": {"name": "HSE06 perturbation theory, with the ions held, on the structure from r²SCAN", "program": "dft", "known_error": "In our tests of HSE06 on 19 crystals without moments, the electronic permittivity was typically 2% from the measured one, and at worst 35% too low."}, "notes": ["The indices and the reflectance, at normal incidence, hold well below the gap and above the vibrations, and the polarisability is by Clausius and Mossotti's relation. A single permittivity is a mean over directions, and the single index and the reflectance follow from the mean electronic permittivity. The principal indices are listed lowest first, and the birefringence is their spread.", "Tensors have x along a and y in the plane of a and b, and a Born tensor is that of the atom at its site's listed position, with a row for each direction of the field. An element's sites are numbered in the structure's order.", "The structure's stability wasn't tested in HSE06.", "The remaining notes are on the crystal's structure and ground state.", "The gap in r²SCAN is typically 20 to 30% too narrow, by our tests."], "structure": {"cell": {"a": 5.572, "b": 7.126, "c": 7.851, "alpha": 74, "beta": 89.97, "gamma": 78.88}, "sites": [["Al", "2i", 0.042, 0.3246, 0.296], ["Al", "2i", 0.1405, 0.9004, 0.3864], ["Al", "2i", 0.3357, 0.1115, 0.083], ["Al", "2i", 0.4504, 0.7028, 0.6988], ["Si", "2i", 0.2065, 0.7037, 0.065], ["Si", "2i", 0.3106, 0.2912, 0.6684], ["O", "2i", 0.0344, 0.2911, 0.0533], ["O", "2i", 0.0711, 0.2823, 0.5547], ["O", "2i", 0.1392, 0.8785, 0.6307], ["O", "2i", 0.1669, 0.8914, 0.1524], ["O", "2i", 0.2558, 0.4983, 0.2309], ["O", "2i", 0.2555, 0.501, 0.7249], ["O", "2i", 0.3192, 0.1224, 0.3151], ["O", "2i", 0.3711, 0.1094, 0.8532], ["O", "2i", 0.4353, 0.7167, 0.9354], ["O", "2i", 0.4549, 0.7249, 0.4546]], "relaxed_in": "r²SCAN", "starting_structure": "a measured one from the Crystallography Open Database"}, "values": {"electronic_permittivity": 2.89, "refractive_index": 1.7, "principal_refractive_indices": [1.693, 1.702, 1.708], "birefringence": 0.015, "reflectance_below_the_gap": 0.067, "electronic_polarisability_Å3_per_formula_unit": 6.78, "electronic_permittivity_tensor": [[2.91, -0.01, -0.01], [-0.01, 2.87, 0.01], [-0.01, 0.01, 2.9]], "born_charges_e": [{"site": "Al1", "mean": 3.0, "tensor": [[2.92, 0.02, 0.07], [-0.08, 2.94, 0.06], [-0.27, 0.05, 3.13]]}, {"site": "Al2", "mean": 3.06, "tensor": [[3.13, -0.03, -0.2], [-0.05, 3.05, -0.01], [-0.2, -0.02, 2.98]]}, {"site": "Al3", "mean": 3.01, "tensor": [[3.12, -0.07, -0.12], [-0.02, 3.02, -0.06], [-0.03, -0.04, 2.89]]}, {"site": "Al4", "mean": 3.11, "tensor": [[3.25, 0, -0.02], [0.09, 2.96, 0.07], [0.29, 0.05, 3.12]]}, {"site": "Si1", "mean": 3.31, "tensor": [[3.26, 0.14, 0.04], [0.07, 3.32, -0.13], [0.02, 0.08, 3.36]]}, {"site": "Si2", "mean": 3.32, "tensor": [[3.25, -0.12, 0.12], [-0.06, 3.32, 0.13], [0.09, -0.05, 3.38]]}, {"site": "O1", "mean": -1.85, "tensor": [[-2.06, 0.13, -0.45], [0.16, -1.51, -0.16], [-0.39, -0.17, -1.97]]}, {"site": "O2", "mean": -1.85, "tensor": [[-2.07, -0.36, -0.31], [-0.37, -1.49, -0.16], [-0.25, -0.14, -2.0]]}, {"site": "O3", "mean": -1.94, "tensor": [[-2.01, 0.24, 0], [0.29, -1.95, 0.13], [0.01, 0.12, -1.85]]}, {"site": "O4", "mean": -1.87, "tensor": [[-1.54, -0.23, 0.09], [-0.23, -2.26, -0.37], [0.07, -0.38, -1.82]]}, {"site": "O5", "mean": -1.89, "tensor": [[-1.78, -0.02, 0.02], [-0.04, -2.11, 0.63], [0.01, 0.56, -1.79]]}, {"site": "O6", "mean": -1.9, "tensor": [[-1.77, 0.03, 0], [0.04, -2.58, -0.13], [-0.01, -0.06, -1.33]]}, {"site": "O7", "mean": -1.93, "tensor": [[-2.03, -0.21, 0.12], [-0.24, -2.04, -0.05], [0.14, -0.02, -1.72]]}, {"site": "O8", "mean": -1.87, "tensor": [[-1.55, 0.24, -0.08], [0.23, -1.73, 0.38], [-0.08, 0.36, -2.33]]}, {"site": "O9", "mean": -1.85, "tensor": [[-2.07, -0.16, 0.44], [-0.17, -1.5, -0.22], [0.38, -0.2, -1.99]]}, {"site": "O10", "mean": -1.85, "tensor": [[-2.06, 0.39, 0.29], [0.36, -1.43, -0.12], [0.22, -0.13, -2.07]]}]}, "measured": ["Measured: refractive index 1.71 (kyanite, at 589 nm, birefringent).", "Measured: refractive index 1.722 (kyanite, triclinic, at 589 nm, single value for biaxial crystal).", "Measured: refractive index 1.72 (kyanite, at 589 nm).", "Measured: size of the birefringence 0.016 (kyanite, single crystal, at 589 nm)."], "ground_state": {"method": "r²SCAN", "program": "dft", "energy_above_hull_meV_per_atom": 0, "magnetic_order": "none"}, "run_times": {"this_property": ["HSE06 single point (32 atoms, 12 k-points): 29 s on 16 vCPUs (AMD EPYC).", "HSE06 DFPT permittivity and Born charges with their ground state (32 atoms, 12 k-points): 15 min on 16 vCPUs (Intel Xeon).", "Together these used 4.2 vCPU-hours."]}}